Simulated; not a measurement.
{"title": "Selective deposition: binding and first reactions of PH₂(tBu) [(tert-butyl)phosphine] on Si(110), with one H on each top Si atom", "notation": "A star marks what is bound to the surface. tBu is tert-butyl.", "series": [{"series": "Selective deposition: PH₂(tBu) [(tert-butyl)phosphine] on each surface", "what_changes": "the surface"}, {"series": "Selective deposition: each precursor on Si(110), with one H on each top Si atom", "what_changes": "the precursor"}], "method": {"slab": "The slab was cut from the bulk crystal, with 5 atomic layers and an H-capped back. The lowest layer and its H are held. For this record DFT relaxed all but the 24 held atoms of the slab's 84 (Si₆₀H₂₄), in a periodic cell of 11.53 by 10.87 Å at 90° (1.25 nm²) that is 30 Å high.", "dft": "Plane-wave PAW DFT, with a cutoff of 510 eV (around which the plane waves fade out), a 2×2 mesh of k-points shifted from Γ by 0.5 and 0.5 of a step, Gaussian smearing of 0.01 eV and a dipole correction. Each gas is one molecule in a box, at the same cutoff. Structures were converged on r²SCAN+rVV10's own forces, to 0.03 eV/Å unless a doubt says otherwise, by our optimiser, in which a learned potential only chooses the next point. Each energy is then a single point with a search for lower electronic states, magnetic ones included. The values in HSE06-D3(BJ), optB88-vdW, rev-vdW-DF2 and ωB97M-V are such single points on r²SCAN+rVV10's structures, and not those methods' own minima or saddles.", "search_for_poses": "Poses of the whole molecule were proposed by the learned potential PET-MAD-S 1.6.0 and another learned potential, from 240 starts and by brief heating. DFT relaxed 6 of the lowest. The bound state is the lowest that stayed whole, of those and of the reactions' own starts, and a lower one may exist.", "search_for_reactions": "The sorts of reaction were chosen by rule, from the molecule's groups and the face's sites. Each was searched with the potential PET-MAD (PET-MAD-S 1.6, learned from r²SCAN without spin), with D3(BJ) added, from many docked starts at a few sites of each kind and from the lowest poses, by climbing from half-made bonds and by driving them. A second search with a learned potential proposed further paths. DFT followed the likeliest paths of the likeliest sorts, going by their tops and by how firmly their products are held. A product is its own path's, where one was joined, and a lower one may lie at another site. A saddle has a negative curvature in DFT, and was followed down on both sides. No barrier was searched for between the gas, the bound state and a path's own start. A lower path, or another reaction altogether, may exist.", "warnings": "The optimiser's points go through the program's interface for dynamics, which can warn of a trajectory's energy whenever the search jumps to an unrelated structure. A real change of electronic state at a given structure shows against its single point, and is then listed as a doubt.", "states": "All of these are r²SCAN+rVV10's, unless a key names another method. An atom's number is its place in the cell, and a bonded neighbour is any atom within about 1.3 times the sum of the covalent radii, which at a saddle can be a mere contact. Energies count from the surface before the step, with any arriving gas far away. An imaginary wavenumber is from DFT's curvature along a direction that the optimiser's model gave, so its size is a lower limit. Bader's charges are left out where their basins were doubtful, and on a slab with covalent bonds between like atoms, where their signs can mislead. Löwdin's are on another scale, and are too positive by the electrons that their orbitals miss, as their mean shows. A slab's gap and edges are those of the whole thin slab at its k-points, surface states and underside included, so they aren't the material's own. Those points omit Γ, so they can overstate even the slab's gap, and serve only to compare states. Where a molecule has no bound empty level, its LUMO is a state of its box. The dipole is the whole cell's, and is positive where its positive end is on top. Lists of vibrations hold the other atoms still, and so can give a smaller imaginary one. Positions are those of the molecule and the atoms that hold it, with the vacuum along +z."}, "known_errors": ["This method's transition states missed our check against measurements: r²SCAN+rVV10 put 18 of 19, mostly of small molecules on silicon and metals, lower against the gas than experiments do, and was off by 0.38 eV on average (76% of their mean size, or 3.7 decades in a rate at 250 °C), and rev-vdW-DF2 by 0.30 eV (59%). A second check judged r²SCAN+rVV10's mean errors by pass marks that we fixed beforehand. Its measurements are mostly of small molecules, and its desorptions mostly of weakly bound ones, near 200 K. The 55 free-energy barriers to desorption from metals were 22% off, mostly too high, which passes, but is no better than guessing one value for all (rev-vdW-DF2 was 30% off, mostly too low, and misses). Without Au and Ag r²SCAN+rVV10's error is 32%, which would miss. The 31 on bare oxides and graphite were 18% off, which passes (rev-vdW-DF2 was 29% off, and misses). The 20 prefactors of desorption were 1.5 decades off, mostly too high, which only just passes, but is no better than guessing one value for all. The 16 free-energy barriers to a first reaction on metals were 26% off, mostly too low, which misses (rev-vdW-DF2 was 26% off, mostly too low, and misses). The 14 free-energy barriers to a layer's decomposition on metals were 51% off, mostly too high, which misses, and is no better than guessing one value for all (rev-vdW-DF2 was 50% off, and misses). The worst was four times too high, in a perfect layer that left its fragments no free site, and 3 more layers gave no value. The 10 chances that a precursor reacts at a collision were 4.2 decades off, too high in 8, which misses, and is no better than guessing one value for all (rev-vdW-DF2 was 4.0 decades off, too high in 8, and misses). About half of those references are our estimates from the dose that saturates a face, whereas the calculation is for its best site. The 12 chances that H₂ or CH₄ reacts at a collision with a metal were 1.6 decades off, too high in 12, which passes (rev-vdW-DF2 was 1.0 decades off, too high in 10, and passes). The 43 full layers' densities were 27% off, which misses. On metals the outcome was right for 42 of 43 molecules that react on heating, and 18 of 27 that leave whole, which misses. Another 5 of its slowest cases hadn't ended. No rate was checked for a precursor of Mo, Ru or Hf, on a native oxide, or for any precursor on a layer.", "In r²SCAN+rVV10, 39 bound states moved by 0.02 eV on average (1% of the binding), and by 0.2 eV at most. The tops of 34 fastest reactions moved by 0.11 eV (11% of the barrier): four were lower by 0.1 to 0.5 eV, and three were higher, the worst by 0.8 and 1.2 eV. Once a slower reaction's top fell by 0.5 eV, which made it the fastest. Both searches share their potentials and their rules for sites, so they can miss the same path.", "Outside the rates, energies are electronic ones, extrapolated to no smearing, with no zero-point, thermal or entropy terms and no spin–orbit coupling. They hold for this slab and coverage, and the slab's size wasn't varied for this case.", "The face is one ideal slab, without steps, defects or impurities other than any that its description names, and it carries one such molecule in each cell.", "These are calculated steps on ideal slabs, and no forecast of whether or where a film grows, even where the methods agree. A rule that we built on such steps called 22 of 50 published cases of selective deposition rightly (44%), where always saying “no selectivity” gets 25."], "binding": {"value": {"quantity": "adsorption energy, which is negative where it binds. With its sign turned it's the barrier to desorption, if none lies in the way of adsorption", "eV": {"r²SCAN+rVV10": -0.29, "HSE06-D3(BJ)": -0.39, "optB88-vdW": -0.42, "rev-vdW-DF2": -0.31, "ωB97M-V": -0.37}, "agreement": "The slab's 5 methods with dispersion agree on the sign, and span 0.13 eV, or 45% of r²SCAN+rVV10's value."}, "relaxed_poses_above_the_lowest_in_r²SCAN+rVV10_eV": "0.00, 0.00, 0.00, 0.01, 0.01, 0.01. These are the relaxations' own energies, before any search for a lower magnetic state.", "held_by": "no bond or hydrogen bond, going by distances", "shortest_distances_Å": {"its P to the face's Si": 3.79}, "states": {"the surface alone": {"bonded_neighbours_Å": {"Si49": "H73 1.50, Si56 2.34, Si58 2.34, Si46 2.35", "H73": "Si49 1.50"}, "loewdin_charges_e": {"Si49": 0.14, "H73": -0.05, "mean of all atoms": 0.04}, "gap_eV": {"r²SCAN+rVV10": 2.07, "HSE06-D3(BJ)": 2.5}, "band_edges_from_the_vacuum_eV": {"r²SCAN+rVV10": {"highest_filled": -5.3, "lowest_empty": -3.23}, "HSE06-D3(BJ)": {"highest_filled": -5.52, "lowest_empty": -3.02}}, "dipole_e_Å": 0.0}, "the free molecule": {"bonded_neighbours_Å": {"P85": "H87 1.42, H86 1.42, C89 1.88"}, "loewdin_charges_e": {"P85": 0.2, "mean of all atoms": 0.03}, "homo_lumo_gap_eV": {"r²SCAN+rVV10": 5.8, "HSE06-D3(BJ)": 6.07}}, "the bound molecule": {"bonded_neighbours_Å": {"Si49": "H73 1.49, Si56 2.34, Si58 2.35, Si46 2.35", "H73": "Si49 1.49", "P85": "H86 1.42, H87 1.42, C89 1.88"}, "loewdin_charges_e": {"Si49": 0.14, "H73": -0.06, "P85": 0.21, "mean of all atoms": 0.04}, "gap_eV": {"r²SCAN+rVV10": 2.07, "HSE06-D3(BJ)": 2.5}, "dipole_e_Å": 0.23}}, "vibrations": {"method": "r²SCAN+rVV10, harmonic, with imaginary wavenumbers written as negative", "moving_atoms": "C4H11P", "zero_point_energy_less_the_reactants_eV": 0.01, "wavenumbers_per_cm": [3096, 3093, 3087, 3075, 3072, 3068, 3005, 3001, 2994, 2371, 2359, 1504, 1493, 1493, 1474, 1471, 1467, 1414, 1384, 1383, 1231, 1227, 1203, 1090, 1045, 1043, 958, 947, 943, 838, 818, 789, 584, 384, 382, 351, 298, 288, 275, 271, 237, 186, 58, 46, 42, 31, 12, -9]}, "positions_Å": "Si46 5.76 2.73 12.97; Si49 5.76 4.09 14.89; Si56 3.84 5.43 14.89; Si58 7.69 5.42 14.89; H73 5.74 3.16 16.06; P85 5.82 5.14 18.53; H86 5.58 6.12 19.54; H87 4.78 4.29 19.00; C88 6.96 3.98 20.86; C89 7.25 4.26 19.38; C90 7.48 2.94 18.64; C91 8.48 5.16 19.25; H92 7.82 3.47 21.32; H93 6.78 4.90 21.41; H94 6.09 3.33 20.98; H95 8.33 2.41 19.08; H96 7.72 3.11 17.59; H97 6.61 2.29 18.69; H98 8.71 5.36 18.20; H99 8.33 6.11 19.76; H100 9.35 4.66 19.70"}, "reactions": [{"sort": "scission of its P–H bond", "equation": "PH₂(tBu) → PH(tBu)* + H*, opening one of the face's Si–Si bonds", "reacting_bonds": {"where_the_path's_search_began": "with the molecule's P brought to a SiH bonded to three Si, and its H to a Si atom bonded to four Si, across the bond between those", "bonds_to_form": ["P85–Si49", "H87–Si46"], "bonds_to_break": ["P85–H87", "Si49–Si46"]}, "outcome": "Two saddles were found on the path.", "values": [{"quantity": "barrier, from the bound molecule to the highest saddle", "eV": {"r²SCAN+rVV10": 1.58, "HSE06-D3(BJ)": 1.49, "optB88-vdW": 1.58, "rev-vdW-DF2": 1.53, "ωB97M-V": 1.88}, "agreement": "The slab's 5 methods with dispersion span 0.39 eV, or 25% of r²SCAN+rVV10's value."}, {"quantity": "energy of the highest saddle, from the reactants apart", "eV": {"r²SCAN+rVV10": 1.29, "HSE06-D3(BJ)": 1.1, "optB88-vdW": 1.16, "rev-vdW-DF2": 1.22, "ωB97M-V": 1.5}, "agreement": "The slab's 5 methods with dispersion agree on the sign, and span 0.40 eV, or 31% of r²SCAN+rVV10's value."}, {"quantity": "reaction energy with all the products on the surface, from the reactants apart", "eV": {"r²SCAN+rVV10": 0.14, "HSE06-D3(BJ)": 0.05, "optB88-vdW": -0.03, "rev-vdW-DF2": 0.11, "ωB97M-V": 0.02}, "agreement": "The slab's 5 methods with dispersion lie on both sides of zero, and span 0.17 eV, or 121% of r²SCAN+rVV10's value."}], "states": [{"state": "the path's start", "is": "a minimum", "energy_eV": -0.26, "lengths_Å": {"P85–Si49": 5.13, "H87–Si46": 6.78, "P85–H87": 1.42, "Si49–Si46": 2.35}, "bonded_neighbours_Å": {"Si46": "Si49 2.35, Si28 2.35, Si39 2.35, Si37 2.35", "Si49": "H73 1.50, Si58 2.34, Si56 2.34, Si46 2.35", "P85": "H86 1.42, H87 1.42, C89 1.88", "H87": "P85 1.42"}, "loewdin_charges_e": {"Si46": 0.03, "Si49": 0.14, "P85": 0.2, "H87": 0.01, "mean of all atoms": 0.04}, "gap_eV": {"r²SCAN+rVV10": 2.07, "HSE06-D3(BJ)": 2.5}, "dipole_e_Å": 0.16}, {"state": "saddle 1", "is": "a saddle", "energy_eV": 1.12, "lengths_Å": {"P85–Si49": 2.4, "H87–Si46": 3.96, "P85–H87": 1.42, "Si49–Si46": 2.59}, "angles_deg": {"H87–P85–Si49": 131, "Si46–Si49–P85": 97, "P85–H87–Si46": 71, "Si49–Si46–H87": 60}, "imaginary_wavenumber_per_cm": 49, "bonded_neighbours_Å": {"Si46": "Si39 2.37, Si37 2.37, Si28 2.39, Si49 2.59", "Si49": "H73 1.56, Si58 2.35, Si56 2.35, Si46 2.59, P85 2.40", "P85": "H86 1.41, H87 1.42, C89 1.87, Si49 2.40", "H87": "P85 1.42"}, "loewdin_charges_e": {"Si46": -0.08, "Si49": 0.19, "P85": 0.51, "H87": 0.01, "mean of all atoms": 0.04}, "gap_eV": {"r²SCAN+rVV10": 1.78, "HSE06-D3(BJ)": 2.21}, "dipole_e_Å": 0.62}, {"state": "intermediate 1", "is": "a minimum", "energy_eV": 0.95, "lengths_Å": {"P85–Si49": 2.24, "H87–Si46": 3.19, "P85–H87": 1.4, "Si49–Si46": 3.46}}, {"state": "saddle 2", "is": "a saddle", "energy_eV": 1.29, "lengths_Å": {"P85–Si49": 2.26, "H87–Si46": 2.07, "P85–H87": 1.52, "Si49–Si46": 3.75}, "angles_deg": {"H87–P85–Si49": 92, "Si46–Si49–P85": 65, "P85–H87–Si46": 148, "Si49–Si46–H87": 47}, "imaginary_wavenumber_per_cm": 610, "bonded_neighbours_Å": {"Si46": "Si37 2.36, Si39 2.36, Si28 2.37", "Si49": "H73 1.50, P85 2.26, Si56 2.36, Si58 2.36", "P85": "H86 1.41, H87 1.52, C89 1.88, Si49 2.26", "H87": "P85 1.52"}, "loewdin_charges_e": {"Si46": -0.23, "Si49": 0.21, "P85": 0.46, "H87": 0.04, "mean of all atoms": 0.04}, "gap_eV": {"r²SCAN+rVV10": 1.8, "HSE06-D3(BJ)": 2.2}, "dipole_e_Å": 0.71}, {"state": "the path's end", "is": "a minimum", "energy_eV": 0.14, "lengths_Å": {"P85–Si49": 2.27, "H87–Si46": 1.49, "P85–H87": 2.88, "Si49–Si46": 4.05}, "bonded_neighbours_Å": {"Si46": "H87 1.49, Si28 2.34, Si39 2.35, Si37 2.35", "Si49": "H73 1.50, P85 2.27, Si56 2.37, Si58 2.37", "P85": "H86 1.42, C89 1.89, Si49 2.27", "H87": "Si46 1.49"}, "loewdin_charges_e": {"Si46": 0.15, "Si49": 0.22, "P85": 0.12, "H87": -0.09, "mean of all atoms": 0.04}, "gap_eV": {"r²SCAN+rVV10": 2.11, "HSE06-D3(BJ)": 2.54}, "dipole_e_Å": 0.22}], "vibrations_at_its_top": {"method": "r²SCAN+rVV10, harmonic, with imaginary wavenumbers written as negative", "moving_atoms": "C4H12PSi", "zero_point_energy_less_the_reactants_eV": -0.03, "wavenumbers_per_cm": [3110, 3106, 3102, 3084, 3081, 3076, 3011, 3008, 3003, 2454, 2145, 1648, 1505, 1492, 1491, 1473, 1471, 1465, 1417, 1388, 1385, 1232, 1217, 1189, 1053, 1026, 1008, 963, 951, 941, 823, 806, 717, 662, 579, 571, 487, 392, 381, 365, 353, 296, 288, 276, 264, 231, 226, 129, 114, 90, 62, 49, 40, -604]}, "positions_Å": {"saddle 2": "Si28 5.77 4.03 11.12; Si37 3.91 1.38 12.96; Si39 7.63 1.37 12.93; Si46 5.77 2.81 13.15; Si49 5.74 5.25 16.00; Si56 3.67 5.72 14.98; Si58 7.82 5.66 14.97; H73 5.75 5.96 17.31; P85 5.65 3.07 16.59; H86 4.28 2.75 16.58; H87 6.03 2.62 15.19; C88 5.85 1.11 18.53; C89 6.15 2.60 18.34; C90 7.64 2.89 18.52; C91 5.31 3.43 19.31; H92 6.13 0.82 19.54; H93 4.79 0.89 18.39; H94 6.42 0.49 17.83; H95 7.92 2.64 19.55; H96 7.87 3.94 18.35; H97 8.25 2.28 17.85; H98 5.52 4.50 19.21; H99 4.24 3.27 19.16; H100 5.55 3.13 20.33", "the path's end": "Si28 5.76 4.07 11.02; Si37 3.84 1.34 12.98; Si39 7.69 1.34 12.97; Si46 5.76 2.68 12.90; Si49 5.76 5.13 16.13; Si56 3.73 5.66 15.02; Si58 7.80 5.63 15.04; H73 5.77 6.10 17.27; P85 5.64 2.99 16.88; H86 4.25 3.08 17.20; H87 5.77 3.60 14.07; C88 6.16 1.59 19.16; C89 6.30 3.03 18.66; C90 7.77 3.43 18.62; C91 5.52 3.97 19.58; H92 6.54 1.52 20.19; H93 5.12 1.26 19.16; H94 6.74 0.90 18.54; H95 8.20 3.37 19.62; H96 7.90 4.45 18.25; H97 8.35 2.76 17.97; H98 5.58 5.00 19.25; H99 4.46 3.69 19.62; H100 5.92 3.91 20.59"}}, {"sort": "exchange of its H with the face's Si–H", "equation": "Si–H* + PH₂(tBu) → Si–PH(tBu)* + H₂", "reacting_bonds": {"where_the_path's_search_began": "at a SiH bonded to three Si, with that group's own hydrogen", "bonds_to_form": ["H76–H87", "P85–Si52"], "bonds_to_break": ["Si52–H76", "P85–H87"]}, "outcome": "One saddle was found on the path.", "values": [{"quantity": "barrier, from the bound molecule to the highest saddle", "eV": {"r²SCAN+rVV10": 1.92, "HSE06-D3(BJ)": 1.91, "optB88-vdW": 1.99, "rev-vdW-DF2": 1.87, "ωB97M-V": 2.36}, "agreement": "The slab's 5 methods with dispersion span 0.49 eV, or 26% of r²SCAN+rVV10's value."}, {"quantity": "energy of the highest saddle, from the reactants apart", "eV": {"r²SCAN+rVV10": 1.63, "HSE06-D3(BJ)": 1.53, "optB88-vdW": 1.57, "rev-vdW-DF2": 1.56, "ωB97M-V": 1.99}, "agreement": "The slab's 5 methods with dispersion agree on the sign, and span 0.46 eV, or 28% of r²SCAN+rVV10's value."}, {"quantity": "reaction energy with all the products on the surface, from the reactants apart", "eV": {"r²SCAN+rVV10": -0.27, "HSE06-D3(BJ)": -0.44, "optB88-vdW": -0.42, "rev-vdW-DF2": -0.32, "ωB97M-V": -0.26}, "agreement": "The slab's 5 methods with dispersion agree on the sign, and span 0.18 eV, or 67% of r²SCAN+rVV10's value."}, {"quantity": "reaction energy with the by-product in the gas, from the reactants apart", "eV": {"r²SCAN+rVV10": -0.22, "HSE06-D3(BJ)": -0.36, "optB88-vdW": -0.34, "rev-vdW-DF2": -0.26, "ωB97M-V": -0.19}, "agreement": "The slab's 5 methods with dispersion agree on the sign, and span 0.17 eV, or 77% of r²SCAN+rVV10's value."}, {"quantity": "desorption energy of the by-product, which includes the surface's relaxation afterwards, with no barrier searched for", "eV": {"r²SCAN+rVV10": 0.05, "HSE06-D3(BJ)": 0.08, "optB88-vdW": 0.08, "rev-vdW-DF2": 0.06, "ωB97M-V": 0.07}, "agreement": "The slab's 5 methods with dispersion agree on the sign, and span 0.03 eV, about a value near zero."}], "states": [{"state": "the saddle", "is": "a saddle", "energy_eV": 1.63, "lengths_Å": {"H76–H87": 1.14, "P85–Si52": 2.38, "Si52–H76": 1.8, "P85–H87": 1.57}, "angles_deg": {"Si52–H76–H87": 112, "P85–H87–H76": 105, "H76–Si52–P85": 60, "H87–P85–Si52": 74}, "imaginary_wavenumber_per_cm": 1235, "bonded_neighbours_Å": {"Si52": "H76 1.80, Si59 2.34, Si57 2.37, Si47 2.39, P85 2.38", "H76": "Si52 1.80", "P85": "H86 1.42, H87 1.57, C89 1.89, Si52 2.38", "H87": "P85 1.57"}, "loewdin_charges_e": {"Si52": 0.16, "H76": -0.12, "P85": 0.33, "H87": 0.08, "mean of all atoms": 0.04}, "gap_eV": {"r²SCAN+rVV10": 2.0, "HSE06-D3(BJ)": 2.44}, "dipole_e_Å": 0.47}, {"state": "the path's end", "is": "a minimum", "energy_eV": -0.27, "lengths_Å": {"H76–H87": 0.74, "P85–Si52": 2.28, "Si52–H76": 5.89, "P85–H87": 3.31}, "bonded_neighbours_Å": {"Si52": "P85 2.28, Si59 2.35, Si57 2.35, Si47 2.38", "H76": "H87 0.74", "P85": "H86 1.42, C89 1.89, Si52 2.28", "H87": "H76 0.74"}, "loewdin_charges_e": {"Si52": 0.1, "H76": 0.04, "P85": 0.13, "H87": 0.03, "mean of all atoms": 0.04}, "gap_eV": {"r²SCAN+rVV10": 2.05, "HSE06-D3(BJ)": 2.49}, "dipole_e_Å": 0.21}, {"state": "the surface after the step", "is": "a minimum", "lengths_Å": {"P85–Si52": 2.28}, "bonded_neighbours_Å": {"Si52": "P85 2.28, Si59 2.35, Si57 2.35, Si47 2.38", "P85": "H86 1.42, C89 1.89, Si52 2.28"}, "loewdin_charges_e": {"Si52": 0.1, "P85": 0.13, "mean of all atoms": 0.04}, "gap_eV": {"r²SCAN+rVV10": 2.05, "HSE06-D3(BJ)": 2.49}, "band_edges_from_the_vacuum_eV": {"r²SCAN+rVV10": {"highest_filled": -4.97, "lowest_empty": -2.92}, "HSE06-D3(BJ)": {"highest_filled": -5.22, "lowest_empty": -2.73}}, "dipole_e_Å": 0.22}]}, {"sort": "exchange of its tBu with the face's Si–H", "equation": "Si–H* + PH₂(tBu) → Si–PH₂* + isobutane", "outcome": "DFT joined no sound path from the reactants to the product. Nor did it find a saddle near the proposed top.", "doubts": ["Some of these results are doubtful; see the notes after them."], "values": [{"quantity": "barrier, from the bound molecule to the constrained top", "eV": {"HSE06-D3(BJ)": 3.68, "optB88-vdW": 3.42, "rev-vdW-DF2": 3.36, "ωB97M-V": 4.22}}, {"quantity": "energy of the constrained top, from the reactants apart", "eV": {"optB88-vdW": 3.0, "rev-vdW-DF2": 3.05, "ωB97M-V": 3.85}}, {"quantity": "reaction energy with the by-product in the gas, from the reactants apart", "eV": {"r²SCAN+rVV10": -0.66, "HSE06-D3(BJ)": -0.81, "optB88-vdW": -0.65, "rev-vdW-DF2": -0.64, "ωB97M-V": -0.62}, "agreement": "The slab's 5 methods with dispersion agree on the sign, and span 0.19 eV, or 29% of r²SCAN+rVV10's value."}], "states": [{"state": "the constrained top", "lengths_Å": {"H78–C89": 1.79, "P85–Si54": 2.43, "Si54–H78": 1.78, "P85–C89": 2.71}, "bonded_neighbours_Å": {"Si54": "H78 1.78, Si59 2.35, Si55 2.38, Si43 2.53, P85 2.43", "H78": "Si54 1.78", "P85": "H86 1.42, H87 1.45, Si54 2.43", "C89": "C91 1.50, C88 1.50, C90 1.52"}, "loewdin_charges_e": {"Si54": 0.13, "H78": -0.03, "P85": 0.11, "C89": 0.11, "mean of all atoms": 0.04}, "gap_eV": {"r²SCAN+rVV10": 1.24, "HSE06-D3(BJ)": 1.66}, "dipole_e_Å": 0.35}, {"state": "the surface after the step", "is": "a minimum", "lengths_Å": {"P85–Si54": 2.27}, "bonded_neighbours_Å": {"Si54": "P85 2.27, Si59 2.34, Si55 2.34, Si43 2.37", "P85": "H87 1.42, H86 1.42, Si54 2.27"}, "loewdin_charges_e": {"Si54": 0.13, "P85": 0.0, "mean of all atoms": 0.04}, "gap_eV": {"r²SCAN+rVV10": 2.06, "HSE06-D3(BJ)": 2.49}, "band_edges_from_the_vacuum_eV": {"r²SCAN+rVV10": {"highest_filled": -5.4, "lowest_empty": -3.34}, "HSE06-D3(BJ)": {"highest_filled": -5.63, "lowest_empty": -3.14}}, "dipole_e_Å": -0.07}], "notes_on_the_results": {"doubts": ["Its top is no saddle, but a structure on the way that stands in for one, so it's rough."]}}], "other_sorts_that_were_searched": [{"sort": "a swap of its tBu for the hydrogen of the face's Si–H", "equation": "Si–H* + PH₂(tBu) → Si–tBu* + PH₃", "outcome": "The potential ranked it behind those above, so DFT didn't follow it."}, {"sort": "scission of its P–tBu bond", "equation": "PH₂(tBu) → PH₂* + tBu*", "outcome": "The potential ranked it behind those above, so DFT didn't follow it."}], "rates": {"about": "Rates are by transition-state theory, from each named method's energies on r²SCAN+rVV10's structures, with a value for each temperature. The spread is the range of the methods' logarithms. rev-vdW-DF2 and optB88-vdW are close kin, so their agreement shows little. Gases are ideal, with their translation, rigid rotation, symmetry number and spin. Calculated vibrations are r²SCAN+rVV10's harmonic ones, of the whole molecule and of the surface's light atoms that it engages. A small imaginary one counts as real, and any under 50 cm⁻¹ is raised to that. Estimated vibrations come from a rule of ours, which turns a gas's rigid motions into soft vibrations and is fitted to calculated ones, so their prefactors are only typical ones. On 919 calculated states, most of them outside that fit, it misses the free energy's thermal part by 12% on average (about 13-fold in a rate at 280 °C), and by far more with bulky ligands, so it's shifted to match a like calculated state where there is one. Every site is taken to cover 0.2 nm², to match the calculated one, to ignore its neighbours and to trap each molecule that strikes it while it's empty. Desorption follows from that by detailed balance. “At once” marks a constant over kT/h, about 10¹³ s⁻¹, where this theory fails and no spread is given. A reaction's rate is how fast an unreacted site is converted for good, if that were its only reaction. A product can fall back until its by-product leaves, or until a further step uses it up, which is assumed to take a second. Only the time that a site spends unreacted is counted, so a rate can exceed that step's. The rate includes the wait for a molecule, so it can't exceed the collisions, and methods that all reach that limit may still differ on the barrier. Tunnelling, other conformers and a weakly bound molecule's free gliding are left out, so the spread isn't the whole error. These are single steps on an ideal face, and not rates of growth.", "celsius": [150, 250, 350, 450], "gas_pressure_Pa": 10, "log10_collisions_with_a_site_per_second": [4.4, 4.4, 4.3, 4.3], "the_whole_molecule": {"vibrations": "calculated", "entropy_of_adsorption_J_per_mol_K_at_250_C_and_1_bar": -148, "desorption": {"log10_rate_constant_per_second": {"r²SCAN+rVV10": ["at once", "at once", "at once", "at once"], "rev-vdW-DF2": ["at once", "at once", "at once", "at once"], "optB88-vdW": [12.2, 12.9, "at once", "at once"], "HSE06-D3(BJ)": [12.5, "at once", "at once", "at once"], "ωB97M-V": [12.7, "at once", "at once", "at once"]}}, "log10_share_of_sites_taken_if_it_did_not_react": {"r²SCAN+rVV10": [-9.2, -9.7, -10.0, -10.2], "rev-vdW-DF2": [-9.1, -9.6, -9.9, -10.1], "optB88-vdW": [-7.7, -8.5, -9.0, -9.3], "HSE06-D3(BJ)": [-8.1, -8.8, -9.3, -9.6], "ωB97M-V": [-8.3, -9.0, -9.4, -9.7], "spread": [1.5, 1.2, 1.0, 0.9]}}, "reactions": [{"equation": "PH₂(tBu) → PH(tBu)* + H*, opening one of the face's Si–Si bonds", "note": "By r²SCAN+rVV10 at 250 °C its product mostly falls back, so its rate rests on the assumed further step, and would be higher if that is quicker.", "vibrations": "calculated", "over_its_transition_state_from_the_bound_molecule": {"log10_prefactor_per_second_at_250_C": 11.7, "arrhenius_activation_energy_eV_at_250_C": {"r²SCAN+rVV10": 1.54, "rev-vdW-DF2": 1.49, "optB88-vdW": 1.54, "HSE06-D3(BJ)": 1.45, "ωB97M-V": 1.84}, "log10_rate_constant_per_second": {"r²SCAN+rVV10": [-6.6, -3.1, -0.7, 1.0], "rev-vdW-DF2": [-6.0, -2.6, -0.3, 1.4], "optB88-vdW": [-6.6, -3.1, -0.7, 1.0], "HSE06-D3(BJ)": [-5.5, -2.2, 0.0, 1.6], "ωB97M-V": [-10.2, -6.0, -3.1, -1.1], "spread": [4.7, 3.8, 3.1, 2.7]}}, "log10_reverse_rate_constant_per_second": {"r²SCAN+rVV10": [-0.6, 1.9, 3.7, 5.0], "rev-vdW-DF2": [-0.2, 2.3, 4.0, 5.3], "optB88-vdW": [-1.2, 1.5, 3.4, 4.7], "HSE06-D3(BJ)": [0.5, 2.9, 4.5, 5.6], "ωB97M-V": [-4.6, -1.3, 1.0, 2.6], "spread": [5.1, 4.2, 3.5, 3.0]}, "log10_rate_of_first_reaching_its_product_per_site_per_second": {"r²SCAN+rVV10": [-15.8, -12.8, -10.7, -9.2], "rev-vdW-DF2": [-15.1, -12.2, -10.2, -8.8], "optB88-vdW": [-14.3, -11.6, -9.7, -8.4], "HSE06-D3(BJ)": [-13.7, -11.1, -9.3, -8.0], "ωB97M-V": [-18.4, -14.9, -12.5, -10.7], "spread": [4.7, 3.8, 3.2, 2.7]}, "log10_rate_per_site_per_second_if_it_were_the_only_reaction": {"r²SCAN+rVV10": [-15.9, -14.8, -14.5, -14.2], "rev-vdW-DF2": [-15.3, -14.5, -14.3, -14.0], "optB88-vdW": [-14.4, -13.2, -13.1, -13.0], "HSE06-D3(BJ)": [-14.3, -13.9, -13.7, -13.6], "ωB97M-V": [-18.4, -15.0, -13.5, -13.4], "spread": [4.1, 1.8, 1.4, 1.2]}}, {"equation": "Si–H* + PH₂(tBu) → Si–PH(tBu)* + H₂", "vibrations": "calculated and estimated", "over_its_transition_state_from_the_bound_molecule": {"log10_prefactor_per_second_at_250_C": 12.0, "arrhenius_activation_energy_eV_at_250_C": {"r²SCAN+rVV10": 1.84, "rev-vdW-DF2": 1.78, "optB88-vdW": 1.9, "HSE06-D3(BJ)": 1.83, "ωB97M-V": 2.27}, "log10_rate_constant_per_second": {"r²SCAN+rVV10": [-9.9, -5.7, -2.8, -0.8], "rev-vdW-DF2": [-9.2, -5.2, -2.4, -0.4], "optB88-vdW": [-10.6, -6.3, -3.4, -1.2], "HSE06-D3(BJ)": [-9.7, -5.6, -2.8, -0.7], "ωB97M-V": [-15.1, -9.9, -6.4, -3.8], "spread": [5.9, 4.7, 4.0, 3.4]}}, "log10_reverse_rate_constant_per_second": {"r²SCAN+rVV10": [-8.7, -4.6, -1.7, 0.3], "rev-vdW-DF2": [-8.6, -4.5, -1.7, 0.4], "optB88-vdW": [-9.8, -5.5, -2.5, -0.3], "HSE06-D3(BJ)": [-9.6, -5.2, -2.3, -0.1], "ωB97M-V": [-13.0, -8.0, -4.6, -2.1], "spread": [4.4, 3.5, 2.9, 2.5]}, "desorption_of_its_by_product": "at once", "log10_chance_that_a_colliding_molecule_reacts_before_it_leaves": {"r²SCAN+rVV10": [-23.5, -19.8, -17.2, -15.3], "rev-vdW-DF2": [-22.7, -19.1, -16.7, -14.9], "optB88-vdW": [-19.2, -16.7, -14.9], "HSE06-D3(BJ)": [-22.3, -18.8, -16.4, -14.6], "ωB97M-V": [-27.8, -23.2, -20.1, -17.8]}, "log10_rate_per_site_per_second_if_it_were_the_only_reaction": {"r²SCAN+rVV10": [-19.1, -15.4, -12.9, -11.0], "rev-vdW-DF2": [-18.3, -14.8, -12.3, -10.5], "optB88-vdW": [-18.4, -14.8, -12.4, -10.6], "HSE06-D3(BJ)": [-17.9, -14.4, -12.0, -10.3], "ωB97M-V": [-23.3, -18.8, -15.7, -13.5], "spread": [5.4, 4.4, 3.7, 3.2]}}, {"equation": "Si–H* + PH₂(tBu) → Si–PH₂* + isobutane", "note": "A constrained structure stands in for its transition state, so its rate is rough.", "vibrations": "calculated and estimated", "over_its_transition_state_from_the_bound_molecule": {"log10_prefactor_per_second_at_250_C": 11.7, "log10_rate_constant_per_second": {"rev-vdW-DF2": [-27.2, -19.7, -14.7, -11.0], "optB88-vdW": [-27.9, -20.3, -15.2, -11.4], "HSE06-D3(BJ)": [-31.0, -17.3, -13.3], "ωB97M-V": [-37.4, -28.0, -21.7, -17.0]}}, "log10_rate_per_site_per_second_if_it_were_the_only_reaction": {"rev-vdW-DF2": [-36.2, -29.3, -24.6, -21.2], "optB88-vdW": [-35.6, -28.8, -24.2, -20.8], "ωB97M-V": [-45.7, -37.0, -31.0, -26.7]}}]}, "run_times": ["placing of the adsorbate's starts, by geometry alone: 4 s on 4 vCPUs (Intel Xeon).", "relaxations with a learned potential, and not DFT, 2 runs (100 atoms): 2 to 28 s each on one shared H100.", "anneals by molecular dynamics, and relaxations with a learned potential, and not DFT, 4 runs (86 to 100 atoms): 44 to 51 s each on one shared H100.", "search for poses with the learned potential PET-MAD-S 1.6.0 and D3 (100 atoms): 775 s on 16 vCPUs (AMD EPYC).", "r²SCAN+rVV10 relaxation, with the learned potential PET-MAD choosing the steps, 15 runs (84 to 100 atoms): 31 to 129 s each on 16 vCPUs (AMD EPYC, Intel Xeon).", "r²SCAN+rVV10 single point, with a search for lower electronic states, 20 runs (84 to 100 atoms): 55 to 437 s each on 16 vCPUs (AMD EPYC, Intel Xeon).", "r²SCAN+rVV10 relaxation of a molecule in the DFT code, with the learned potential PET-MAD choosing the steps, 3 runs (2 to 16 atoms): 17 to 28 s each on 8 vCPUs (AMD EPYC).", "r²SCAN+rVV10 single point of a molecule in the DFT code, with a search for lower electronic states, 3 runs (2 to 16 atoms): 39 to 74 s each on 8 vCPUs (AMD EPYC, Intel Xeon).", "search for the step's paths with the learned potential PET-MAD and D3(BJ), 5 runs (100 atoms): 1,983 to 10,242 s each on 16 vCPUs (AMD EPYC, Intel Xeon).", "first guesses at the step's saddles with the learned potential PET-MAD and D3(BJ), 5 runs (100 atoms): 257 to 461 s each on 16 vCPUs (AMD EPYC, Intel Xeon).", "searches for saddles and their ends with a learned potential, and not DFT, 15 runs (100 atoms): 3 to 224 s each on one shared H100.", "turning groups about their bonds, with no energies, 5 runs: 2 to 5 s each on 4 vCPUs (AMD EPYC, Intel Xeon).", "checks of the proposed structures with the learned potential PET-MAD and D3(BJ), 5 runs (100 atoms): 70 to 191 s each on 8 vCPUs (Intel Xeon).", "r²SCAN+rVV10 search for saddles and their ends in the DFT code, with the learned potential PET-MAD choosing the steps, 3 runs (100 atoms): 903 to 3,089 s each on 32 vCPUs (AMD EPYC, Intel Xeon).", "rev-vdW-DF2 single point of a molecule in the DFT code, with a search for lower electronic states, 3 runs (2 to 16 atoms): 14 to 56 s each on 8 vCPUs (Intel Xeon).", "optB88-vdW single point of a molecule in the DFT code, with a search for lower electronic states, 3 runs (2 to 16 atoms): 21 to 69 s each on 8 vCPUs (Intel Xeon).", "HSE06-D3(BJ) single point of a molecule in the DFT code, with a search for lower electronic states, 3 runs (2 to 16 atoms): 22 to 59 s each on 8 vCPUs (Intel Xeon).", "ωB97M-V single point of a molecule in the DFT code, with a search for lower electronic states, 3 runs (2 to 16 atoms): 66 to 194 s each on 8 vCPUs (Intel Xeon).", "rev-vdW-DF2 single point, with a search for lower electronic states, 4 runs (84 to 100 atoms): 38 to 238 s each on 16 vCPUs (AMD EPYC, Intel Xeon).", "optB88-vdW single point, with a search for lower electronic states, 4 runs (84 to 100 atoms): 36 to 195 s each on 16 vCPUs (AMD EPYC, Intel Xeon).", "HSE06-D3(BJ) single point, with a search for lower electronic states, 4 runs (84 to 100 atoms): 242 to 1,001 s each on 16 vCPUs (AMD EPYC, Intel Xeon).", "ωB97M-V single point, with a search for lower electronic states, 4 runs (84 to 100 atoms): 1,958 to 4,957 s each on 16 vCPUs (Intel Xeon).", "rev-vdW-DF2 single points on 4 structures in the DFT code, with a search for lower electronic states, 2 runs (100 atoms): 163 to 397 s each on 16 vCPUs (AMD EPYC, Intel Xeon).", "optB88-vdW single points on 4 structures in the DFT code, with a search for lower electronic states, 2 runs (100 atoms): 184 to 895 s each on 16 vCPUs (AMD EPYC, Intel Xeon).", "HSE06-D3(BJ) single points on 4 structures in the DFT code, with a search for lower electronic states, 2 runs (100 atoms): 1,469 to 3,360 s each on 16 vCPUs (AMD EPYC, Intel Xeon).", "ωB97M-V single points on 4 structures in the DFT code, with a search for lower electronic states, 2 runs (100 atoms): 5,124 to 8,225 s each on 16 vCPUs (AMD EPYC).", "search for the lowest product with the learned potential PET-MAD and D3(BJ) (100 atoms): 168 s on 16 vCPUs (AMD EPYC).", "r²SCAN+rVV10 search near a path's top in the DFT code, with the learned potential PET-MAD choosing the steps, 2 runs (100 atoms): 511 to 2,106 s each on 16 vCPUs (AMD EPYC, Intel Xeon).", "r²SCAN+rVV10 force constants by finite differences in the DFT code, 11 runs (84 to 100 atoms): 105 to 2,810 s each on 16 vCPUs (AMD EPYC, Intel Xeon).", "r²SCAN+rVV10 force constants by finite differences in the DFT code (16 atoms): 1,417 s on 8 vCPUs (Intel Xeon)."]}